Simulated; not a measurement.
{"formula": "Ba3SrCa2W2O12", "space_group": "P1", "property": "piezoelectric response", "method": {"name": "r²SCAN, from the Berry phases and stresses of strained cells, the Born charges and the vibrations at Γ, at 0 K", "program": "dft", "known_error": "In our tests of r²SCAN on three crystals like wurtzite, d₃₃ was 2 to 20% from the measured one, and a soft crystal's coefficients, or those whose electrons' and atoms' parts largely cancel, can be much further off."}, "notes": ["The coefficients are the independent ones of one domain, in Voigt's notation, with x along a and y in the plane of a and b. e is for a held strain, and d for a free crystal. Both change sign in the inverted crystal.", "The values leave out spin–orbit coupling.", "The remaining notes are on the crystal's structure and ground state.", "In a wide-gap oxide of Ti, V, Nb, Ta, Mo or W, the gap in r²SCAN is typically 0 to 15% below the measured edge of absorption, by our tests."], "caution": "Some of these results are doubtful; see the notes after them.", "values": {"largest_longitudinal_e_C_per_m2": null, "largest_longitudinal_d_pC_per_N": null, "largest_shear_d_pC_per_N": null, "size_of_hydrostatic_d_pC_per_N": null, "largest_longitudinal_g_mV_m_per_N": null, "largest_thickness_coupling_k2_percent": null, "largest_shear_thickness_coupling_k2_percent": null, "largest_clamped_film_e31f_C_per_m2": null, "largest_harvesting_figure_GPa": null, "e_C_per_m2": null, "d_pC_per_N": null}, "structure": {"cell": {"a": 5.899, "b": 5.933, "c": 10.186, "alpha": 73.31, "beta": 73.38, "gamma": 60.28}, "sites": [["Ba", "1a", 0, 0, 0], ["Ba", "1a", 0.2483, 0.2528, 0.2497], ["Ba", "1a", 0.5037, 0.498, 0.4997], ["Sr", "1a", 0.7371, 0.7574, 0.7556], ["Ca", "1a", 0.3742, 0.3765, 0.8724], ["Ca", "1a", 0.8753, 0.8751, 0.3777], ["W", "1a", 0.1252, 0.1252, 0.6278], ["W", "1a", 0.6261, 0.6258, 0.123], ["O", "1a", -0.0036, 0.455, 0.501], ["O", "1a", 0.0731, 0.9653, 0.5067], ["O", "1a", 0.1542, 0.3104, 0.745], ["O", "1a", 0.2762, 0.7945, 0.7516], ["O", "1a", 0.2724, 0.7233, 0.2272], ["O", "1a", 0.4852, 0.0343, 0.5312], ["O", "1a", 0.5022, 0.956, -0.0042], ["O", "1a", 0.5616, 0.4726, 1.0036], ["O", "1a", 0.6925, 0.7811, 0.2413], ["O", "1a", 0.7498, 0.2914, 0.2473], ["O", "1a", 0.7749, 0.1886, 0.7291], ["O", "1a", 0.9816, 0.5292, 0.0221]], "relaxed_in": "r²SCAN", "starting_structure": "a calculated one from the Materials Project"}, "ground_state": {"method": "r²SCAN", "program": "dft", "energy_above_hull_meV_per_atom": 8, "magnetic_order": "none"}, "notes_on_the_results": {"notes": ["The numbers that follow are only as calculated, and are too unsure to count as results. A small error in the forces would change the coefficients e by more than a quarter, mostly through the vibration at 50 cm⁻¹. That vibration's kinetic energy is 83% O and 14% Sr.", "Piezoelectric stress coefficients, with x along a and y in the plane of a and b: e₁₁ = 0.21, e₁₂ = −0.13, e₁₃ = −0.13, e₁₄ = 0.36, e₁₅ = 0.02, e₁₆ = −0.20, e₂₁ = −0.07, e₂₂ = 0.01, e₂₃ = 0.16, e₂₄ = 0.35, e₂₅ = 0.03, e₂₆ = −0.17, e₃₁ = 0.09, e₃₂ = 0.48, e₃₃ = −0.30, e₃₄ = −0.43, e₃₅ = −0.07 and e₃₆ = 0.26 C/m².", "Elastic constants, with the atoms free and no field: C₁₁ = 189, C₁₂ = 85.8, C₁₃ = 93.3, C₂₂ = 215, C₂₃ = 85.3, C₃₃ = 186, C₄₄ = 29.3, C₅₅ = 73.2 and C₆₆ = 53.2 GPa, among others.", "The longitudinal e is largest in size along (x, y, z) = (−0.42, −0.71, 0.56), at +0.85 C/m². Of that, 0.00 comes from the electrons with the atoms held, and +0.85 from the atoms' shifts, to which the vibration at 50 cm⁻¹ (83% O and 14% Sr, by kinetic energy) gives +0.94.", "The coupling k² of a plate's longitudinal thickness vibration is too unsure to count as a result, since a strain or a vibration is so soft that a small error in its stiffness would change it by more than a quarter. A shear thickness vibration's k² is too unsure to count as a result, since a small error in the forces would change it by more than a quarter.", "A clamped film's transverse coefficient e₃₁,f is too unsure to count as a result, since a small error in the forces would change it by more than a quarter.", "The strain coefficients d are too unsure to count one by one, since together they would change by more than a quarter with C₁₁, C₂₂, … C₆₆ each 1 GPa stiffer and the vibrations stiffer by their likely error. Most of that change comes from the vibrations, the lowest of which is at 50 cm⁻¹. So stiffened, the largest longitudinal d would be 7.7 pC/N, a plate's largest voltage coefficient g would be 33.3 mV m/N and the largest shear coefficient would be 14.5 pC/N. The hydrostatic coefficient, which is the polarisation that an equal pressure on all sides gives, is less sensitive, and is 0.8 pC/N in size.", "Those oversensitive figures came out as follows: the longitudinal k² 1.7%, the shear k² 9.5%, e₃₁,f 1.34 C/m², e₃₁,f²/ε 7.2 GPa, the largest longitudinal d 19.6 pC/N, a plate's largest g 74.9 mV m/N and the largest shear coefficient 38.6 pC/N."]}, "run_times": {"this_property": ["r²SCAN DFPT Γ-point phonons, permittivity and Born charges with their ground state (20 atoms, 32 k-points, further k-points of its own for the field's response): 5.9 min on 4 vCPUs (Intel Xeon Platinum 8375C).", "r²SCAN single point with Berry-phase polarisation, 13 runs (20 atoms, 75 k-points): 8 to 30 s each on 16 vCPUs, summing to 2.9 min.", "Together these used 69 vCPU-minutes."]}}